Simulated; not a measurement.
{"formula": "BaZnP2O7", "space_group": "P-1", "property": "relaxed structure and ground state", "method": {"name": "r²SCAN+rVV10", "program": "dft", "in_general": "The crystal is relaxed with density functional theory in a plane-wave PAW code, using r²SCAN+rVV10, with spin. That is r²SCAN, a meta-GGA functional, with the nonlocal rVV10 term for dispersion forces. DFT starts from a learned potential's guess (PET-MAD or PET-OMat) where that lies near the starting structure, and from the starting structure too where the guess goes far. A few collinear magnetic orders are tried wherever a moment survives, and the relaxation keeps the starting symmetry unless such an order lowers it. All this is at 0 K, for perfectly ordered crystals, without zero-point energy, spin–orbit coupling or a Hubbard U."}, "structure": {"cell": {"a": 5.295, "b": 7.243, "c": 7.554, "alpha": 102.44, "beta": 92.19, "gamma": 94.08}, "sites": [["Ba", "2i", 0.2041, 0.2744, 0.4297], ["Zn", "2i", 0.2021, 0.113, 0.8946], ["P", "2i", 0.2953, 0.7696, 0.2887], ["P", "2i", 0.2937, 0.6844, 0.9016], ["O", "2i", 0.0632, 0.8863, 0.2995], ["O", "2i", 0.1076, 0.8415, 0.9068], ["O", "2i", 0.2169, 0.5129, 0.7568], ["O", "2i", 0.2706, 0.6239, 0.094], ["O", "2i", 0.2942, 0.6529, 0.4318], ["O", "2i", 0.4334, 0.2319, 0.1026], ["O", "2i", 0.4596, 0.1039, 0.7017]], "relaxed_in": "r²SCAN+rVV10", "starting_structure": "a measured one from the Crystallography Open Database", "before_relaxation": {"space_group": "P-1", "cell": {"a": 5.316, "b": 7.309, "c": 7.579, "alpha": 102.68, "beta": 92.13, "gamma": 94.08}, "sites": [["Ba", "2i", 0.2067, 0.2754, 0.4304], ["Zn", "2i", 0.204, 0.1113, 0.8931], ["P", "2i", 0.2926, 0.7691, 0.2865], ["P", "2i", 0.2939, 0.6866, 0.9006], ["O", "2i", 0.0631, 0.8865, 0.2984], ["O", "2i", 0.1105, 0.8422, 0.9039], ["O", "2i", 0.219, 0.516, 0.7547], ["O", "2i", 0.2679, 0.6269, 0.0913], ["O", "2i", 0.2895, 0.652, 0.4279], ["O", "2i", 0.4336, 0.2314, 0.1021], ["O", "2i", 0.4628, 0.107, 0.7022]]}}, "values": {"volume_Å3_per_atom": 12.81, "density_g_per_cm3": 4.44, "formation_energy_eV_per_atom": -2.673, "cohesive_energy_eV_per_atom": 5.49, "band_gap_eV": 5.27, "least_direct_gap_eV": 5.27, "magnetic_order": "none"}, "measured": ["Measured at an unlisted temperature: a = 5.316 Å, b = 7.309 Å, c = 7.579 Å, α = 102.68°, β = 92.13° and γ = 94.08° (Zhurnal Neorganicheskoi Khimii 36, 847, 1991; COD 1535769). The relaxed volume is 1.5% smaller. In the measured cell, the relaxed fractional coordinates put every atom within 0.04 Å of its measured place."], "notes_on_the_results": {"notes": ["Relaxed BaZnP₂O₇: space group P-1, 22 atoms in the primitive cell, 12.81 Å³ per atom, 4.44 g/cm³", "Neighbours: Ba has 11 O at 2.69 to 3.36 Å [1 more O at 3.79 Å]. Zn has 5 O at 1.96 to 2.26 Å [distorted ZnO₅ square pyramid]. P1 and P2 have 4 O at 1.49 to 1.61 Å. O1 has 1 P at 1.53 Å, 1 Zn at 1.99 Å (P–O–Zn 128°) and 2 Ba at 2.81 and 2.92 Å. O2 has 1 P at 1.55 Å, 2 Zn at 2.02 and 2.26 Å and 1 Ba at 2.91 Å. O3 has 1 P at 1.49 Å and 2 Ba at 2.69 and 3.24 Å. O4 has 2 P at 1.61 Å (125° apart). O5 has 1 P at 1.51 Å and 3 Ba (1 at 2.75, 1 at 2.79 and 1 at 2.92 Å). O6 has 1 P at 1.53 Å, 1 Zn at 1.96 Å (P–O–Zn 127°) and 1 Ba at 2.76 Å. O7 has 1 P at 1.52 Å, 1 Zn at 2.03 Å (P–O–Zn 127°) and 2 Ba at 2.95 and 3.36 Å. The shortest Zn–Zn distance is 3.27 Å, Ba–P 3.41 Å and Ba–Zn 3.78 Å.", "Formation energy: −2.673 eV per atom, from bcc Ba (space group Im-3m), hcp Zn (space group P6_3/mmc), black P (space group Cmce; measured enthalpies usually start from red P or else from white P, which lies higher) and O₂ molecules.", "Magnetism: no moments survive from a start with parallel spins.", "Band gap (r²SCAN+rVV10): 5.27 eV, direct, at Γ."]}, "run_times": {"this_calculation": ["The learned potential PET-MAD, first guess at the structure, which DFT may not use (22 atoms): 26 s on 4 vCPUs (Intel Xeon).", "r²SCAN+rVV10 single point, 2 runs (22 atoms): 14 s (140 k-points) and 36 s (36 k-points, spin-polarised) on 16 vCPUs.", "r²SCAN+rVV10 relaxation (22 atoms, 36 k-points, 8 steps): 50 s on 16 vCPUs (AMD EPYC).", "r²SCAN+rVV10 single point with band energies, 2 runs (22 atoms, 36 k-points): 5 s (bands at 7 k-points) and 12 s (bands at 100 k-points) on 16 vCPUs (AMD EPYC).", "Together these used 33 vCPU-minutes."]}}